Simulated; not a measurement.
{"formula": "EuBr2", "space_group": "P4/n", "property": "electric field gradients and quadrupole couplings", "method": {"name": "r²SCAN+rVV10", "program": "dft", "known_error": "In our tests on 74 crystals, none a known magnet or with a U, 83 quadrupole couplings lay typically 10% from the measured ones, but small ones can be far off, and in four salts with nearly degenerate d orbitals Fe's Mössbauer splittings were mostly 1.6 to 3 times too large."}, "notes": ["The gradients are for atoms at rest. Vzz is the tensor's principal value of largest size. A coupling is the size of eQVzz/h, for the isotope's tabulated quadrupole moment Q (Stone, IAEA, INDC(NDS)-0833, 2021). A site's number counts its element's sites in the structure's order.", "Spin–orbit coupling is left out, which can move the gradients at and beside Eu. In our tests it moved some heavy elements' by next to nothing, and Bi's in Bi₂Se₃ by over half.", "We haven't compared a gradient at Eu with measurement, so the known error doesn't cover it.", "The gradients are those of the magnetic state, whose order, uneven filling of the orbitals or slight distortion can give a site a gradient or an asymmetry that the structure's symmetry forbids. Where it makes a site's atoms differ, the largest is given. An NQR line leaves out the hyperfine field of that order, which would split it.", "The remaining notes are on the crystal's structure and ground state.", "r²SCAN can make the volume of a compound of divalent Eu 5% too small.", "Going by its formulas, the lowest mixture of competing phases holds more trivalent Eu than the crystal does. r²SCAN binds that ion too weakly, and so puts the crystal too low against that mixture, by up to about 40 meV per atom.", "r²SCAN puts europium's filled 4f states too high, so the real gap may be much wider than r²SCAN's.", "r²SCAN+rVV10 can choose the wrong magnetic order, or give one to a crystal that really has none."], "structure": {"origin_choice": 2, "cell": {"a": 11.449, "c": 6.991}, "sites": [["Eu", "2c", 0.25, 0.25, 0.1365], ["Eu", "8g", 0.0896, 0.5993, 0.2494], ["Br", "2a", 0.25, 0.75, 0], ["Br", "2b", 0.25, 0.75, 0.5], ["Br", "8g", 0.0392, 0.3415, 0.3723], ["Br", "8g", 0.0417, 0.1618, 0.8896]], "relaxed_in": "r²SCAN+rVV10", "starting_structure": "a calculated one from the Materials Project"}, "values": {"sites": {"Eu1": {"Vzz_1e21_V_per_m2": 2.22, "asymmetry": 0.0, "isotope": "151Eu", "quadrupole_coupling_size_MHz": 48.4, "highest_NQR_line_MHz": 14.5}, "Eu2": {"Vzz_1e21_V_per_m2": 8.11, "asymmetry": 0.43, "isotope": "151Eu", "quadrupole_coupling_size_MHz": 177, "highest_NQR_line_MHz": 51.3}, "Br1": {"Vzz_1e21_V_per_m2": -2.51, "asymmetry": 0.0, "Vzz_axis": "along c", "isotope": "79Br", "quadrupole_coupling_size_MHz": 18.7, "highest_NQR_line_MHz": 9.37}, "Br2": {"Vzz_1e21_V_per_m2": -3.4, "asymmetry": 0.0, "Vzz_axis": "along c", "isotope": "79Br", "quadrupole_coupling_size_MHz": 25.4, "highest_NQR_line_MHz": 12.7}, "Br3": {"Vzz_1e21_V_per_m2": -10.5, "asymmetry": 0.37, "Vzz_axis": "at 68° to its shortest bond (to Eu)", "isotope": "79Br", "quadrupole_coupling_size_MHz": 78.0, "highest_NQR_line_MHz": 39.9}, "Br4": {"Vzz_1e21_V_per_m2": -5.2, "asymmetry": 0.66, "Vzz_axis": "at 50° to its shortest bond (to Eu)", "isotope": "79Br", "quadrupole_coupling_size_MHz": 38.8, "highest_NQR_line_MHz": 20.7}}}, "ground_state": {"method": "r²SCAN+rVV10", "program": "dft", "energy_above_hull_meV_per_atom": 0, "magnetic_order": "ferromagnetic"}, "notes_on_the_results": {"notes": ["By Löwdin's projections, Br2's p orbital along the axis of Vzz holds 1.80 electrons, and the two across it 1.78 each on average; Br3's p orbital along the axis of Vzz holds 1.86 electrons, and the two across it 1.78 each on average; Br4's p orbital along the axis of Vzz holds 1.82 electrons, and the two across it 1.79 each on average. These counts move charge from anions to cations, so they compare only between sites with like neighbours, and to about 0.03 electron. In our tests an imbalance of under 0.2 electron followed the gradient poorly."]}, "run_times": {"this_property": ["r²SCAN+rVV10 single point with electric field gradients (30 atoms, 72 k-points, spin-polarised): 1.9 min on 16 vCPUs (AMD EPYC).", "r²SCAN+rVV10 single point (30 atoms, 72 k-points, spin-polarised): 2.1 min on 16 vCPUs (AMD EPYC).", "Together these used 63 vCPU-minutes."]}}